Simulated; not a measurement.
{"subject": "a clean grain boundary", "material": "Ru (hcp)", "boundary": "(50-52)[1-210] symmetric tilt boundary", "method": "Plane-wave PAW DFT in our DFT code, at 0 K, without vibrations or spin–orbit coupling. The cell is a periodic bicrystal of 156 atoms, with two equivalent boundaries about 18 Å apart. r²SCAN relaxed its atoms (to 0.01 eV/Å, from a shaken start in place of the program's test for saddles) and its third vector, with the other two held at r²SCAN's bulk lattice. The boundary's energy is the bicrystal's excess over the perfect crystal, on the same k-points in the plane. The work of separation is the energy to part one boundary into two faces in the same repeat, so it has no plastic work and no larger reconstruction. The faces are as the cut leaves them, and may keep part of the boundary. r²SCAN relaxed the faces on a coarser mesh, and their energy is on the bicrystal's. The values in PBEsol and RPBE are single points on r²SCAN's structures, scaled evenly to each method's own bulk volume. The bicrystal's mesh has 56 k-points, a Gaussian smearing of 0.15 eV is extrapolated to none, and the smooth cutoff's middle is 450 eV in r²SCAN, 450 eV in PBEsol and 450 eV in RPBE. The search for lower electronic states was on for these energies.", "search": "Potentials only proposed the structures. 1,651 trials, many with annealing, varied the grains' slide and the boundary's number of atoms, in one coincidence cell alone. Most ran on the learned potential NEP89, and the learned potential PET-MAD ranked the best. The first two searches, which were independent, ended on the same energy. r²SCAN relaxed 3 candidates, and this is the lowest that ended soundly, or the simplest within 0.003 J/m² plus 0.7% of it. The cut is the weakest that the potential found among 93 flat and wavy ones, with the two weakest compared in r²SCAN.", "lab_check": "This sort missed its lab check, of clean boundaries in metals. The median of three of our higher-energy boundaries stood for a polycrystal. The energies were measured hot, and ours are at 0 K. Works of separation are unchecked.", "our_tests": "These are of samples from all our crystals. Of 62 boundaries searched again, about three times as long and from other seeds, 4 fell by 3 to 5% in energy and no other by over 1%. In 30, grains 1.7 times as thick changed the energy by 1.3% on average (at most 6.5%), and the excess volume by 0.03 Å (10% of its mean). Relaxing 13 again, with no symmetry and the program's own tolerances and test for saddles, left 12 within 0.5%, while one grain of the other transformed. On six, VASP's r²SCAN was within 3% of our DFT code's in the work of separation, and in the energy within 4%, or 0.003 J/m² for a twin of 0.02.", "geometry": {"relation": "The upper grain is the lower one turned by 180° about the boundary's normal.", "disorientation_deg": 25, "lower_grain's_directions": {"x": "[1-210]", "y": "[10-1-5]"}, "r²SCAN_lattice_constants_A": [2.704, 2.704, 4.262], "in_series": ["symmetric tilt about [1-210], at 155° (the tilt angle, which is 0° on (0001))"]}, "boundary_energy_J_m2": {"r²SCAN": 1.684, "PBEsol": 1.778, "RPBE": 1.532}, "work_of_separation_J_m2": {"r²SCAN": 4.96, "PBEsol": 5.32, "RPBE": 4.16}, "agreement": "The methods agree on the sign of the boundary's energy, and span 15% of r²SCAN's value. The methods agree on the sign of the work of separation, and span 23% of r²SCAN's value.", "r²SCAN_plain_faces": {"about": "r²SCAN relaxed the perfect crystal's slab, 14 Å thick or more and in its smallest repeat, at the flat cut on this plane that the potential found weakest. Where the grains' planes differ, it's the mean of their two slabs. The work to those faces is the work of that cleaving less the boundary's energy.", "work_of_cleaving_the_perfect_crystal_J_m2": 6.56, "work_of_separation_to_those_faces_J_m2": 4.87}, "r²SCAN_form": {"about": "A bond joins atoms within 3.24 Å. An atom is disturbed if its nearest shells, of twelve or more atoms, lie, as a root mean square, over a tenth of the shortest bond from their places in either grain. A hole's radius is the distance from its middle to the nearest nucleus. Counts are for one boundary.", "excess_volume_A3_per_A2": 0.22, "repeat_in_coincidence_cells": 1, "repeat's_area_A2": 59.0, "the_boundary's_plane_is": "a glide plane", "disturbed_atoms_per_nm2": 37.3, "net_bonds_missing_per_nm2": 10.2, "bonds_cut_in_separation_per_nm2": 47.5, "shortest_distances_A": {"bicrystal": {"Ru–Ru": 2.45}, "bulk": {"Ru–Ru": 2.64}}, "roomiest_hole's_radius_A": {"bicrystal": 2.12, "bulk": 1.89}}, "r²SCAN_sites": {"about": "The 12 most disturbed of the boundary's unlike sites, and then the bulk's.", "columns": ["element", "height_over_the_boundary_A", "in_each_repeat", "bonds", "shortest_bond_A", "mean_bond_A", "voronoi_volume_A3", "bader_charge_e"], "rows": [["Ru", 0.96, 2, 12, 2.52, 2.68, 13.3, -0.01], ["Ru", 2.57, 2, 11, 2.45, 2.7, 14.5, 0.02], ["Ru", 2.18, 2, 12, 2.66, 2.72, 14.5, 0.0], ["Ru", 1.51, 2, 11, 2.46, 2.72, 14.7, 0.0], ["Ru", 0.77, 2, 12, 2.58, 2.73, 14.5, 0.01], ["Ru", 0.33, 2, 11, 2.45, 2.64, 13.4, -0.03], ["Ru", 1.17, 2, 11, 2.57, 2.66, 14.2, 0.0], ["Ru", 3.71, 2, 10, 2.46, 2.61, 13.9, 0.0], ["Ru", 0.33, 2, 12, 2.68, 2.76, 15.0, -0.01], ["Ru", 2.89, 2, 11, 2.54, 2.61, 12.9, -0.02], ["Ru", 3.88, 2, 13, 2.62, 2.75, 14.1, -0.02], ["Ru", 1.79, 2, 12, 2.6, 2.67, 13.4, -0.01], ["Ru", "bulk", null, 12, 2.64, 2.67, 13.5, 0.0]]}, "r²SCAN_other_forms": [{"repeat_in_coincidence_cells": 1, "boundary_energy_J_m2": 1.672, "excess_volume_A3_per_A2": 0.22}, {"repeat_in_coincidence_cells": 1, "boundary_energy_J_m2": 1.718, "excess_volume_A3_per_A2": 0.22}], "r²SCAN_structure": {"about": "The relaxed bicrystal, in Cartesian Å. One boundary lies at z = 18.06, and the other at about 0.", "cell": [[2.704, 0.0, 0.0], [0.0, 21.82, 0.0], [0.0, 0.0, 36.122]], "atoms": ["Ru 0.68 19.54 0.33", "Ru 2.03 0.08 0.33", "Ru 0.68 6.71 0.77", "Ru 0.68 13.42 0.83", "Ru 2.03 4.29 0.96", "Ru 2.03 15.67 1.17", "Ru 0.68 2.07 1.51", "Ru 0.68 9.30 1.79", "Ru 2.03 11.53 2.04", "Ru 2.03 18.19 2.18", "Ru 0.68 20.51 2.57", "Ru 0.68 5.23 2.89", "Ru 2.03 7.42 3.01", "Ru 2.03 13.96 3.15", "Ru 0.68 16.23 3.44", "Ru 0.68 0.97 3.71", "Ru 2.03 3.22 3.88", "Ru 2.03 9.82 4.09", "Ru 0.68 12.06 4.36", "Ru 0.68 18.65 4.45", "Ru 2.03 20.86 4.85", "Ru 2.03 5.68 5.07", "Ru 0.68 7.93 5.33", "Ru 0.68 14.49 5.43", "Ru 2.03 16.74 5.72", "Ru 2.03 1.48 5.89", "Ru 0.68 3.73 6.18", "Ru 0.68 10.34 6.36", "Ru 2.03 12.58 6.65", "Ru 2.03 19.14 6.82", "Ru 0.68 21.39 7.13", "Ru 0.68 6.16 7.31", "Ru 2.03 8.42 7.60", "Ru 2.03 15.00 7.72", "Ru 0.68 17.24 8.04", "Ru 0.68 1.99 8.19", "Ru 2.03 4.24 8.49", "Ru 2.03 10.84 8.65", "Ru 0.68 13.09 8.95", "Ru 0.68 19.64 9.11", "Ru 2.03 0.07 9.41", "Ru 2.03 6.67 9.57", "Ru 0.68 8.92 9.87", "Ru 0.68 15.49 10.03", "Ru 2.03 17.73 10.34", "Ru 2.03 2.49 10.46", "Ru 0.68 4.75 10.75", "Ru 0.68 11.34 10.93", "Ru 2.03 13.59 11.24", "Ru 2.03 20.15 11.41", "Ru 0.68 0.57 11.70", "Ru 0.68 7.18 11.88", "Ru 2.03 9.44 12.17", "Ru 2.03 15.99 12.34", "Ru 0.68 18.24 12.63", "Ru 0.68 2.98 12.73", "Ru 2.03 5.23 12.99", "Ru 2.03 11.87 13.21", "Ru 0.68 14.08 13.61", "Ru 0.68 20.67 13.70", "Ru 2.03 1.09 13.97", "Ru 2.03 7.69 14.18", "Ru 0.68 9.94 14.35", "Ru 0.68 16.50 14.62", "Ru 2.03 18.77 14.91", "Ru 2.03 3.49 15.05", "Ru 0.68 5.68 15.18", "Ru 0.68 12.22 15.49", "Ru 2.03 14.54 15.88", "Ru 2.03 21.20 16.02", "Ru 0.68 1.61 16.27", "Ru 0.68 8.84 16.56", "Ru 2.03 17.06 16.89", "Ru 2.03 6.62 17.10", "Ru 0.68 19.31 17.23", "Ru 0.68 4.20 17.29", "Ru 2.03 10.83 17.73", "Ru 0.68 13.19 17.73", "Ru 2.03 2.28 18.39", "Ru 0.68 21.74 18.39", "Ru 2.03 15.11 18.83", "Ru 2.03 8.40 18.90", "Ru 0.68 17.53 19.02", "Ru 0.68 6.15 19.23", "Ru 2.03 19.75 19.57", "Ru 2.03 12.52 19.85", "Ru 0.68 10.29 20.10", "Ru 0.68 3.63 20.24", "Ru 2.03 1.31 20.63", "Ru 2.03 16.59 20.95", "Ru 0.68 14.40 21.08", "Ru 0.68 7.86 21.21", "Ru 2.03 5.59 21.50", "Ru 2.03 20.85 21.77", "Ru 0.68 18.60 21.94", "Ru 0.68 12.00 22.15", "Ru 2.03 9.76 22.42", "Ru 2.03 3.17 22.51", "Ru 0.68 0.96 22.91", "Ru 0.68 16.14 23.13", "Ru 2.03 13.89 23.39", "Ru 2.03 7.33 23.49", "Ru 0.68 5.08 23.78", "Ru 0.68 20.35 23.95", "Ru 2.03 18.09 24.25", "Ru 2.03 11.48 24.42", "Ru 0.68 9.24 24.71", "Ru 0.68 2.68 24.88", "Ru 2.03 0.43 25.19", "Ru 2.03 15.66 25.37", "Ru 0.68 13.40 25.66", "Ru 0.68 6.82 25.78", "Ru 2.03 4.58 26.10", "Ru 2.03 19.83 26.25", "Ru 0.68 17.58 26.55", "Ru 0.68 10.98 26.72", "Ru 2.03 8.73 27.01", "Ru 2.03 2.18 27.17", "Ru 0.68 21.75 27.47", "Ru 0.68 15.15 27.64", "Ru 2.03 12.90 27.93", "Ru 2.03 6.33 28.09", "Ru 0.68 4.09 28.40", "Ru 0.68 19.33 28.52", "Ru 2.03 17.07 28.81", "Ru 2.03 10.48 28.99", "Ru 0.68 8.23 29.30", "Ru 0.68 1.67 29.47", "Ru 2.03 21.25 29.76", "Ru 2.03 14.64 29.94", "Ru 0.68 12.39 30.23", "Ru 0.68 5.83 30.40", "Ru 2.03 3.58 30.69", "Ru 2.03 18.84 30.79", "Ru 0.68 16.59 31.05", "Ru 0.68 9.95 31.27", "Ru 2.03 7.74 31.67", "Ru 2.03 1.15 31.76", "Ru 0.68 20.73 32.03", "Ru 0.68 14.13 32.24", "Ru 2.03 11.88 32.42", "Ru 2.03 5.32 32.69", "Ru 0.68 3.05 32.97", "Ru 0.68 18.33 33.11", "Ru 2.03 16.14 33.24", "Ru 2.03 9.60 33.55", "Ru 0.68 7.28 33.94", "Ru 0.68 0.62 34.09", "Ru 2.03 20.21 34.33", "Ru 2.03 12.98 34.62", "Ru 0.68 4.76 34.95", "Ru 0.68 15.20 35.16", "Ru 2.03 2.51 35.29", "Ru 2.03 17.62 35.35", "Ru 0.68 10.99 35.79", "Ru 2.03 8.63 35.79"]}, "notes_on_the_results": {"doubts": ["In r²SCAN the cleaved cell is spin-polarised."]}, "run_times": ["search for the boundary's low forms, on the learned potential NEP89 (in LAMMPS) and the learned potential PET-MAD, 2 runs: 555 to 1,335 s each on 16 vCPUs (AMD EPYC, Intel Xeon).", "r²SCAN relaxation of the bulk, in our DFT code (2 atoms): 21 s on 16 vCPUs (AMD EPYC).", "r²SCAN relaxation of one form of the boundary, with single points of it and of the perfect crystal, in our DFT code, 3 runs (152 to 156 atoms): 338 to 767 s each on 32 vCPUs (AMD EPYC, Intel Xeon).", "r²SCAN single points of the bicrystal and the perfect crystal, in our DFT code, 3 runs (78 to 152 atoms): 107 to 139 s each on one H100.", "search for the weakest cut, on the learned potential PET-MAD (156 atoms): 104 s on 16 vCPUs (AMD EPYC).", "r²SCAN relaxation and single point of the cleaved cell, in our DFT code, 2 runs (156 atoms): 9,723 to 14,925 s each on 32 vCPUs (AMD EPYC 9755, Intel Xeon).", "PBEsol relaxation of the bulk, in our DFT code (2 atoms): 17 s on 16 vCPUs (AMD EPYC).", "PBEsol single points of the bicrystal and the perfect crystal, in our DFT code (78 atoms): 63 s on one H100.", "PBEsol single point of the cleaved cell, in our DFT code (156 atoms): 2,208 s on 32 vCPUs (Intel Xeon).", "RPBE relaxation of the bulk, in our DFT code (2 atoms): 17 s on 16 vCPUs (AMD EPYC).", "RPBE single points of the bicrystal and the perfect crystal, in our DFT code (78 atoms): 80 s on one H100.", "RPBE single point of the cleaved cell, in our DFT code, in which at least one calculation stopped for want of memory (156 atoms): 3,848 s on 32 vCPUs (AMD EPYC 9755).", "RPBE single point of the cleaved cell, in our DFT code (156 atoms): 105 s on one H100.", "search for the perfect crystal's weakest flat cut, on the learned potential PET-MAD (62 atoms): 25 s on 8 vCPUs (Intel Xeon).", "r²SCAN relaxation and single point of the cleaved cell, in our DFT code (62 atoms): 2,007 s on 16 vCPUs (Intel Xeon)."]}